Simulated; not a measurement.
{"formula": "SrCa5Mn4Ga2O16", "space_group": "Pm", "property": "Bader charges", "method": {"name": "r²SCAN+U (U = 1.7 eV on Mn), with Bader's analysis of the density", "program": "our DFT code", "known_error": "In our tests on over 100 crystals, our DFT code's and VASP's mean charges of an element differed by 0.01 e in the median, and by about 0.3 e at most, in perchlorates, where our DFT code's match a calculation with all the electrons."}, "notes": ["Sites are numbered by element in the order of the structure's list, and are given only where an element's atoms differ by 0.05 e or more.", "A Bader charge is not an oxidation state: in a salt it's usually smaller, and in an alloy it also counts how the atoms share the space.", "Our own script averages the atoms' charges, and gives any maximum of the density on a bond between two like atoms of a non-metal or metalloid to those atoms.", "Electrons between the atoms, as in an electride, count as an atom's unless the density has a maximum there.", "The remaining notes are on the crystal's structure and ground state.", "r²SCAN+U can choose the wrong magnetic order, or give one to a crystal that really has none."], "caution": "The crystal's structure or ground state is in some doubt; see the notes after the results.", "values": {"mean_charges_e": {"Sr": 1.61, "Ca": 1.59, "Mn": 1.9, "Ga": 1.88, "O": -1.31}, "charges_of_unlike_sites_e": {"O1": -1.23, "O2": -1.23, "O3": -1.39, "O4": -1.39, "O5": -1.3, "O6": -1.27, "O7": -1.35, "O8": -1.3, "O9": -1.27, "O10": -1.36}, "mean_basin_volumes_Å3": {"Sr": 14.9, "Ca": 11.4, "Mn": 7.1, "Ga": 9.1, "O": 13.1}}, "structure": {"cell": {"a": 5.369, "b": 11.017, "c": 5.535, "beta": 89.95}, "sites": [["Sr", "1a", 0.0028, 0, -0.0003], ["Ca", "1a", 0.4977, 0, 0.4859], ["Ca", "2c", 0.0189, 0.31, 0.0257], ["Ca", "2c", 0.5174, 0.3088, 0.4684], ["Mn", "2c", 0.0054, 0.1714, 0.502], ["Mn", "2c", 0.5061, 0.1713, 0.9897], ["Ga", "1b", 0.0587, 0.5, 0.5702], ["Ga", "1b", 0.5587, 0.5, 0.922], ["O", "1a", 0.0077, 0, 0.5496], ["O", "1a", 0.5049, 0, 0.9233], ["O", "1b", 0.407, 0.5, 0.6173], ["O", "1b", 0.9073, 0.5, 0.8756], ["O", "2c", 0.2581, 0.1564, 0.249], ["O", "2c", 0.2597, 0.1975, 0.7408], ["O", "2c", 0.4792, 0.356, 0.0645], ["O", "2c", 0.7498, 0.1556, 0.2514], ["O", "2c", 0.7616, 0.1983, 0.755], ["O", "2c", 0.9792, 0.3561, 0.428]], "relaxed_in": "r²SCAN+U (U = 1.7 eV on Mn)", "starting_structure": "a calculated one from the Materials Project"}, "ground_state": {"method": "r²SCAN+U", "program": "our DFT code", "energy_above_hull_meV_per_atom": 2, "magnetic_order": "ferromagnetic", "kind_of_order_is_decided_in_this_method": false}, "notes_on_the_results": {"notes": ["The remaining notes are on the crystal's structure and ground state.", "The magnetic order is undecided, since the lowest states are too close to rank with confidence.", "The crystal comes out as a metal with its U, which suits insulators: a U favours moments, and an order of charges or orbitals that would open a gap can be missed."]}, "run_times": {"this_property": ["Our DFT code, r²SCAN+U single point with Bader charges (28 atoms, 320 k-points, spin-polarised): 4.4 min on 16 vCPUs (AMD EPYC)."]}}